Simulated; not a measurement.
{"formula": "CaYAl3O7", "space_group": "Cmm2", "property": "second-order optical susceptibility", "method": {"name": "r²SCAN perturbation theory to third order, for the electrons at low frequency with the ions held", "program": "The DFT code, with our own scripts for the figures over directions", "known_error": "In our tests on 17 crystals with gaps over 1.5 eV in r²SCAN, a main entry was typically 15% from the one measured with infrared light and at worst 3 times it, in NaNO₂, and small entries were far rougher."}, "notes": ["The response has local fields but no excitons, and keeps r²SCAN's own gap, which is about 5.0 eV on its k-mesh, though a mesh can miss the band edges.", "d is half of χ⁽²⁾, in Voigt's notation with x, y and z along a, b and c. Symmetry, and Kleinman's at low frequency, gives the entries that aren't listed, and all change sign in the inverted crystal.", "A powder's d is Kurtz and Perry's root mean square over orientations, which ignores phase matching. The largest d is a size, without its sign.", "Miller's ratio is the powder's d over the cube of the mean linear susceptibility.", "The remaining notes are on the crystal's structure and ground state.", "The gap in r²SCAN is typically 20 to 30% too narrow, by our tests."], "values": {"powder_d_pm_per_V": 0.24, "largest_d_with_pump_and_harmonic_polarised_alike_pm_per_V": 0.35, "light_polarised_for_that_d": "at θ = 56° from z and φ = 90° from x", "d_pm_per_V": {"d32": 0.32, "d31": -0.23, "d33": -0.08}, "refractive_indices_for_light_polarised": {"along a": 1.771, "along b": 1.742, "along c": 1.746}, "miller_ratio_pm_per_V": 0.026}, "structure": {"cell": {"a": 10.866, "b": 10.878, "c": 5.042}, "sites": [["Ca", "4e", 0, 0.1599, 0], ["Y", "4d", 0.3391, 0, 0.0316], ["Al", "4c", 0.25, 0.25, 0.516], ["Al", "4d", 0.146, 0, 0.4729], ["Al", "4e", 0, 0.3562, 0.5596], ["O", "2a", 0, 0, 0.3347], ["O", "2b", 0, 0.5, 0.7177], ["O", "4d", 0.1529, 0, 0.8146], ["O", "4e", 0, 0.3688, 0.2163], ["O", "8f", 0.1248, 0.2863, 0.7169], ["O", "8f", 0.2214, 0.1225, 0.3118]], "relaxed_in": "r²SCAN", "starting_structure": "a calculated one from the Alexandria database"}, "ground_state": {"method": "r²SCAN", "program": "dft", "energy_above_hull_meV_per_atom": 34, "magnetic_order": "none"}, "run_times": {"this_property": ["r²SCAN DFPT Raman tensors and χ⁽²⁾ with their ground state (24 atoms, 12 k-points, 36-point k-mesh for the density and further k-points of its own for the field's response): 76 s on 16 vCPUs (Intel Xeon)."]}}